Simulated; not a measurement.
{"formula": "Ag2HgGeTe2S2", "space_group": "C2", "property": "point defect", "of": {"defect": "F on Te's site"}, "method": {"name": "r²SCAN+rVV10 supercell at one k-point, searched from several starting structures in PBEsol, corrected for its size, and set against HSE06's band edges", "program": "VASP 6.6.1, with our DFT code for the band edges and the permittivity, and pydefect 0.10.1 for the correction", "known_error": "Twenty donors' levels were 0.15 eV from measured ones on average, but the seven deeper than 0.1 eV were 0.4 off and the worst 1.4; formation energies were 0.5 eV off for Schottky and Frenkel pairs, nearly all in halides, and a like calculation of neutral oxygen vacancies was 0.8 eV off."}, "notes": ["Charges from +1 to −1 were calculated, in a supercell of 48 atoms whose images lie 11.2 Å apart. There, at one mean-value k-point, away from Γ, VASP relaxed eleven defect structures with PBEsol, and then, with r²SCAN+rVV10, the best at each charge that the defect held. A relaxation stops, often at its first step in the second functional, once it is predicted to gain under 4 meV more in the first or 8 meV in the second, and that gain is counted. One that runs out of steps may have up to 50 meV left. The size correction (after Kumagai and Oba) uses a static permittivity of 12.4 to 16.5 by axis, from our DFT code's perturbation theory with r²SCAN. That functional gives this crystal a direct gap of only 0.45 eV, so the permittivity is a rough one, from a coarse k-mesh that avoids the points of high symmetry.", "F₂ is taken as no richer than at 1000 K and 1 bar, and all else is at 0 K.", "Only the nearest neighbours are listed, so longer bonds may be left out.", "The remaining notes are on the crystal's structure and ground state.", "r²SCAN+rVV10 puts Cu's and Ag's filled d levels too high, so such a compound's gap is typically 0.6 to 1.1 eV too narrow, and can close.", "With spin–orbit coupling a gap in r²SCAN+rVV10 is usually too narrow, so it needn't be nearer the real one than the gap without."], "caution": "Some of these results are doubtful; see the notes after them.", "structure": {"cell": {"a": 13.286, "b": 5.929, "c": 5.912, "beta": 114.69}, "sites": [["Ag", "4c", 0.245, 0, 0.3191], ["Hg", "2a", 0, 0.4226, 0], ["Ge", "2b", 0, 0.9197, 0.5], ["Te", "4c", 0.139, 0.1829, 0.8427], ["S", "4c", 0.1063, 0.7268, 0.3582]], "relaxed_in": "r²SCAN+rVV10", "starting_structure": "a calculated one from the Open Quantum Materials Database"}, "values": {"host_band_gap_eV": 0.86, "stable_charges": [1, 0], "transition_levels": [{"charges": "+1/0", "above_valence_band_eV": 0.85, "below_conduction_band_eV": 0.01, "kind": "shallow donor"}], "formation_energy_with_fermi_level_at_valence_band_top_eV": {"+1": 0.3, "0": 1.16, "-1": 2.35}, "formation_energy_with_fermi_level_in_mid_gap_eV": 0.74, "growth_for_these_energies": {"favours_the_defect": "most", "chemical_potentials_from_elements_at_0_K_eV": {"F": -3.31, "Te": -0.24}, "in_equilibrium_with": ["the phases into which the crystal would decompose, in its place", "elemental Ag", "solid Ag₂Te from the Materials Project", "solid GeS₂ from the Materials Project", "solid Ge₃F₈ from the Materials Project", "solid Ag₂GeS₃ from our own calculations"]}}, "ground_state": {"method": "r²SCAN+rVV10", "program": "our DFT code", "energy_above_hull_meV_per_atom": 47, "magnetic_order": "none"}, "notes_on_the_results": {"notes": ["Aligned by the mean electrostatic potential, HSE06's valence-band top lies 0.31 eV below r²SCAN+rVV10's, and its conduction-band bottom 0.15 eV above r²SCAN+rVV10's, whose gap is 0.40 eV with the supercell's settings. These values leave out spin–orbit coupling, which narrows the ground state's gap by 0.11 eV. Unless it is said below, a deep level stays put while those edges move, so its depth changes by that edge's shift.", "The level (+1/0) is shallow: no deeper state of its electron was found by a search that began in PBEsol, and a hydrogen-like model with a calculated band mass of 0.13 free-electron masses binds it by under 0.01 eV. No negative state was found to be stable in the gap (though the crossing (+1/−1) lies only 0.16 eV inside the conduction band).", "At a charge of +1, it has 1 Ge at 1.78 Å, where Te had 1 Ge at 2.61 Å, 1 Hg at 2.78 Å and 2 Ag at 2.79 to 2.84 Å (of which 2 Ag are now 3.70 to 3.81 Å away and 1 Hg is now 3.89 Å away), and lies 1.0 Å off the site, and one Hg atom has moved 0.7 Å away from the defect's site.", "At a charge of −1 it or the atoms near it can rearrange, but the best such structure that was found misses being stable by 0.33 eV where it comes nearest: it has 2 Ag at 2.30 to 2.59 Å and 1 Hg at 2.31 Å, where Te had 1 Ge at 2.61 Å, 1 Hg at 2.78 Å and 2 Ag at 2.79 to 2.84 Å (of which 1 Ge is now 3.02 Å away), and lies 1.1 Å off the site.", "These energies put the crystal 47 meV per atom above its competing phases of other formulas, so it is taken as level with them, which narrows the chemical potentials' range or fixes them."]}, "run_times": {"this_property": ["Our DFT code, r²SCAN single point, 2 runs (8 atoms): 6 s (48 k-points) and 11 s (200 k-points) on 4 vCPUs.", "Our DFT code, r²SCAN single point with band energies, 4 runs (8 atoms): from 11 s (120 k-points, bands at 10 k-points) to 35 s (120 k-points, bands at 179 k-points) on 4 vCPUs (Intel Xeon), summing to 83 s.", "Our DFT code, HSE06 single point with band energies (8 atoms, 75 k-points, bands at 3 k-points): 81 s on 16 vCPUs (AMD EPYC).", "Our DFT code, HSE06 single point (8 atoms, 75 k-points): 70 s on 16 vCPUs (AMD EPYC).", "Our DFT code, r²SCAN DFPT permittivity and Born charges with their ground state (8 atoms, 42 k-points): 4.3 min on 4 vCPUs (Intel Xeon 6975P-C).", "Our DFT code, r²SCAN DFPT Γ-point phonons with their ground state (8 atoms, 42 k-points): 33 min on 4 vCPUs (Intel Xeon 6975P-C).", "pydefect, finite-size charge corrections, 10 runs: 3 to 4 s each on 4 vCPUs (AMD EPYC), summing to 32 s.", "Its runs, timed or not, include those on the perfect crystal, and any on an element, but not those behind its hull of competing phases."]}}